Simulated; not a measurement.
{"material": "amorphous SiO₂/largely crystalline HfO₂ with an oxide layer of 50% Ga and 50% V", "family": "dipole layers between amorphous silica and largely crystalline hafnia", "design": {"dopant": "V", "codopant": "Ga", "share": 50}, "added_cations_1e14_per_cm2": {"Ga": 3.63, "V": 3.63}, "method": "Learned potentials made this structure. NEP89 quenched the two films, and PET-MAD relaxed them, and then, with every mass set to 25 u, melted the middle of the stack at 5000 K, held it at 3200 K for 4.5 ps, cooled it to 1400 K in 9 ps and then to 100 K, and relaxed it. r²SCAN at 500 eV (PAW, Γ point, dipole correction) then relaxed it for up to 12 steps, towards 0.12 eV/Å. Atoms tagged 0 stayed where the potentials put them, and those tagged 2 moved as one body. The undoped stacks' and crystalline oxides' values were calculated beforehand in the DFT code, with the same PAW files. A threshold shift is the vacuum step of a blank, which is the same stack with a layer of HfO₂, less this stack's.", "check_against_measurements": "This method missed its check: for six elements, differences between mean shifts were 0.32 V off, where 0.25 was allowed and predicting no change gives 0.44. That supports a large change's direction, and not its size. The other quantities are unchecked. No measured shift was compared for Ga. No measured shift was compared for V.", "limits": "There is no silicon channel, gate metal or fixed charge, and the layer was put at the interface by hand. The potentials have no explicit long-range electrostatics. PET-MAD's energies favour large dipoles more than r²SCAN's do, so it probably exaggerates differences between layers. The slab's free faces can set its gap. The melt's height is fixed by an assumed volume for each oxide, which the added thickness mostly repeats.", "note": "This is one small glass. Its step scatters from glass to glass by 0.6 to 1.2 V, depending on the layer, so only the mean of many is a prediction. A state's shares are as the DFT code divides it among the atoms, and another division would give other shares.", "zero_of_the_shifts": "The blank only adds HfO₂ to HfO₂, which should shift nothing, yet its vacuum step lies 0.26 ± 0.05 V from that of the stack with no layer, for an unknown cause. So the zero of these shifts is unsure by about that much, and those from the blank were mostly more negative than the measured ones. This layer's mean shift is negative from the blank and positive from the stack with no layer, so the calculation doesn't show which way it moves a threshold.", "threshold_shift_of_all_cells_V": {"mean": -0.063, "standard_error": 0.073, "cells": 124, "mean_from_the_stack_with_no_layer": 0.216}, "r2SCAN": {"vacuum_step_hafnia_less_silica_eV": -1.623, "slab_gap_eV": 2.426, "highest_filled_state_shares": {"Si": 0.0, "O": 0.94, "Hf": 0.04, "Ga": 0.02, "V": 0.01}, "lowest_empty_state_shares": {"Si": 0.0, "O": 0.23, "Hf": 0.02, "Ga": 0.02, "V": 0.73}, "threshold_shift_V": 0.23, "largest_force_left_eV_per_angstrom": 0.106, "dopants": {"Ga": {"effective_coordination_number": 3.86, "oxygen_bond_angstrom": 1.848, "share_of_its_oxygens_on_Si": 0.2, "share_of_its_oxygens_on_Hf": 0.47}, "V": {"effective_coordination_number": 3.73, "oxygen_bond_angstrom": 1.713, "share_of_its_oxygens_on_Si": 0.19, "share_of_its_oxygens_on_Hf": 0.44}}, "Si_O_Si_bridges": 45, "oxygens_on_one_Si": 6, "O_O_bonds": 0}, "structure_from_the_learned_potentials": {"cell_angstrom": [10.5, 10.5, 29.0], "elements": "Si O O O O O O O O O Si Si O Si O O O O O Si O O Si Si Si O O Si O O O O O Si Si Si Si O O O Si O Si O O Si O Si O O O O O O O Si Si O O Si O Si Si O O Si O O O O O Si Hf Hf O Hf Hf O O O Hf O Hf O O O O O O O O O O O Hf Hf O O O O O O O O O O O Hf O O O Hf O Hf Hf O Hf O O Hf O Hf Hf O O Hf O O Hf O O Hf Hf O Hf O O O Hf O Hf O O Hf Ga V O V O O O Ga O V Ga O O O Ga O O V O O O O O O", "tags": "010010000000111110100001100110100011110101010110101010110010011000011110111212122212222222211122112221121221121212111212122211122111212111121221111111111111111111111111", "positions_angstrom": [[1.001, 0.464, 6.128], [0.859, 9.273, 9.814], [0.733, 9.462, 5.502], [10.414, 1.648, 5.787], [2.955, 9.464, 11.61], [9.079, 9.995, 8.466], [3.467, 5.588, 7.341], [7.79, 6.24, 5.14], [2.524, 7.428, 5.515], [0.857, 7.606, 7.453], [3.625, 1.691, 6.592], [9.263, 5.832, 5.723], [7.648, 2.286, 10.036], [4.383, 9.669, 10.979], [5.926, 3.819, 11.626], [8.279, 6.151, 14.3], [7.323, 7.043, 12.02], [1.061, 4.887, 7.69], [0.737, 10.339, 12.164], [0.24, 6.236, 8.083], [2.949, 3.075, 7.079], [9.174, 3.035, 7.82], [0.988, 7.881, 5.851], [8.636, 7.047, 12.97], [2.46, 3.762, 11.074], [4.939, 6.402, 5.192], [7.831, 2.153, 5.762], [0.648, 1.336, 11.516], [0.11, 6.383, 9.669], [4.55, 7.909, 7.272], [4.75, 0.746, 10.568], [6.599, 3.22, 7.82], [0.977, 0.293, 7.734], [2.572, 4.368, 7.953], [7.396, 3.492, 11.118], [0.043, 10.432, 9.013], [0.487, 6.22, 11.236], [7.555, 9.021, 10.308], [10.41, 6.859, 5.13], [5.425, 8.737, 11.771], [3.802, 6.824, 6.307], [0.028, 2.168, 12.782], [9.294, 2.764, 6.196], [7.929, 4.588, 9.939], [5.089, 1.95, 5.924], [6.54, 7.898, 10.915], [2.897, 4.086, 9.524], [7.906, 3.385, 8.797], [1.766, 3.205, 15.312], [3.947, 0.714, 7.825], [6.019, 9.024, 17.817], [9.305, 6.053, 7.347], [10.357, 1.146, 10.1], [6.349, 5.993, 7.302], [1.317, 4.859, 11.43], [4.988, 3.722, 12.974], [7.565, 9.588, 8.796], [6.233, 4.165, 5.365], [1.254, 7.565, 11.739], [6.339, 5.727, 5.696], [6.504, 0.295, 8.57], [4.941, 0.255, 8.983], [1.415, 9.11, 11.329], [2.498, 0.951, 5.68], [7.126, 8.416, 7.777], [6.422, 2.822, 6.233], [9.533, 4.225, 5.471], [9.689, 6.124, 12.164], [5.92, 7.07, 9.644], [1.93, 2.222, 11.114], [4.463, 9.237, 9.392], [5.906, 7.376, 8.007], [1.658, 2.809, 19.727], [8.835, 2.826, 19.774], [8.65, 4.039, 18.062], [8.772, 7.089, 23.441], [5.274, 8.105, 19.717], [1.768, 8.343, 21.856], [3.613, 9.509, 19.996], [1.771, 0.368, 22.051], [3.521, 9.755, 22.34], [5.271, 8.343, 21.858], [6.905, 5.45, 18.649], [0.024, 5.939, 23.864], [3.521, 3.132, 23.811], [8.771, 5.616, 22.055], [0.021, 8.379, 23.813], [5.269, 3.092, 21.855], [7.017, 3.131, 23.811], [7.02, 8.381, 23.816], [3.522, 0.692, 23.865], [5.687, 10.198, 15.226], [3.384, 4.237, 20.215], [8.158, 3.187, 12.53], [3.521, 4.504, 22.34], [0.021, 9.754, 22.343], [1.79, 4.072, 18.06], [6.956, 9.531, 20.18], [0.022, 3.13, 23.809], [7.02, 0.692, 23.869], [1.771, 3.094, 21.855], [8.75, 9.48, 18.303], [10.5, 4.258, 20.058], [3.522, 5.941, 23.867], [3.519, 6.992, 20.04], [8.77, 8.343, 21.858], [5.273, 0.367, 22.051], [10.476, 0.121, 18.163], [5.3, 4.035, 18.478], [5.27, 5.618, 22.052], [1.788, 6.583, 18.238], [7.02, 9.754, 22.345], [10.255, 10.301, 16.19], [1.772, 7.088, 23.438], [5.223, 2.602, 19.806], [9.207, 8.489, 13.418], [7.124, 0.277, 18.451], [8.77, 0.367, 22.056], [0.016, 1.644, 19.879], [5.272, 1.839, 23.438], [6.933, 5.481, 16.47], [8.771, 1.839, 23.44], [5.27, 7.089, 23.441], [7.019, 5.942, 23.865], [3.341, 1.72, 19.898], [3.268, 0.317, 18.313], [6.963, 6.971, 20.055], [0.022, 0.691, 23.865], [1.772, 1.84, 23.438], [10.484, 9.444, 20.2], [1.656, 9.476, 18.294], [1.739, 8.09, 19.741], [7.02, 4.504, 22.34], [3.831, 1.856, 16.484], [0.022, 4.504, 22.339], [5.196, 6.58, 18.26], [7.186, 4.238, 20.256], [10.47, 6.952, 19.884], [8.742, 8.112, 19.768], [1.774, 5.618, 22.048], [10.499, 5.592, 18.373], [3.517, 8.382, 23.81], [8.77, 3.093, 21.856], [3.521, 5.473, 18.624], [5.213, 5.588, 15.596], [9.058, 2.238, 13.678], [8.856, 1.512, 18.012], [5.157, 8.945, 16.25], [5.208, 2.348, 13.812], [5.264, 4.973, 13.934], [1.682, 1.575, 17.899], [5.377, 1.55, 15.414], [8.537, 0.688, 14.026], [2.674, 3.215, 16.582], [9.26, 9.551, 14.904], [9.175, 3.097, 15.152], [3.536, 3.862, 12.252], [6.784, 1.793, 16.585], [8.31, 2.768, 16.716], [8.633, 6.609, 18.233], [7.124, 1.714, 19.914], [8.465, 6.469, 16.0], [8.348, 8.141, 15.945], [5.049, 7.423, 15.503], [3.66, 9.466, 16.75], [5.207, 0.911, 18.562], [10.03, 5.875, 16.326], [3.733, 4.743, 16.498]]}, "structure_after_r2SCAN": {"cell_angstrom": [10.5, 10.5, 29.0], "elements": "Si O O O O O O O O O Si Si O Si O O O O O Si O O Si Si Si O O Si O O O O O Si Si Si Si O O O Si O Si O O Si O Si O O O O O O O Si Si O O Si O Si Si O O Si O O O O O Si Hf Hf O Hf Hf O O O Hf O Hf O O O O O O O O O O O Hf Hf O O O O O O O O O O O Hf O O O Hf O Hf Hf O Hf O O Hf O Hf Hf O O Hf O O Hf O O Hf Hf O Hf O O O Hf O Hf O O Hf Ga V O V O O O Ga O V Ga O O O Ga O O V O O O O O O", "tags": "010010000000111110100001100110100011110101010110101010110010011000011110111212122212222222211122112221121221121212111212122211122111212111121221111111111111111111111111", "positions_angstrom": [[1.001, 0.464, 6.128], [0.845, 9.272, 9.817], [0.733, 9.462, 5.502], [10.414, 1.648, 5.787], [2.913, 9.447, 11.609], [9.079, 9.995, 8.466], [3.467, 5.588, 7.341], [7.79, 6.24, 5.14], [2.524, 7.428, 5.515], [0.857, 7.606, 7.453], [3.625, 1.691, 6.592], [9.263, 5.832, 5.723], [7.608, 2.318, 10.05], [4.334, 9.687, 10.971], [5.799, 3.923, 11.467], [8.045, 6.165, 14.184], [7.208, 6.97, 11.92], [1.061, 4.887, 7.69], [0.69, 10.341, 12.161], [0.24, 6.236, 8.083], [2.949, 3.075, 7.079], [9.174, 3.035, 7.82], [0.988, 7.881, 5.851], [8.5, 7.028, 12.877], [2.339, 3.778, 11.039], [4.939, 6.402, 5.192], [7.831, 2.153, 5.762], [0.585, 1.331, 11.504], [0.062, 6.438, 9.654], [4.55, 7.909, 7.272], [4.716, 0.756, 10.561], [6.599, 3.22, 7.82], [0.977, 0.293, 7.734], [2.572, 4.368, 7.953], [7.294, 3.58, 11.053], [0.042, 10.426, 9.002], [0.395, 6.227, 11.217], [7.518, 9.017, 10.303], [10.41, 6.859, 5.13], [5.386, 8.762, 11.759], [3.802, 6.824, 6.307], [-0.149, 2.165, 12.7], [9.294, 2.764, 6.196], [7.904, 4.63, 9.884], [5.089, 1.95, 5.924], [6.466, 7.911, 10.878], [2.85, 4.068, 9.517], [7.906, 3.385, 8.797], [1.402, 3.398, 15.018], [3.947, 0.714, 7.825], [5.573, 9.191, 17.561], [9.305, 6.053, 7.347], [10.346, 1.153, 10.066], [6.349, 5.993, 7.302], [1.137, 4.811, 11.351], [4.874, 3.858, 12.818], [7.565, 9.588, 8.796], [6.233, 4.165, 5.365], [1.181, 7.554, 11.751], [6.339, 5.727, 5.696], [6.504, 0.295, 8.57], [4.937, 0.255, 8.983], [1.37, 9.098, 11.34], [2.498, 0.951, 5.68], [7.126, 8.416, 7.777], [6.422, 2.822, 6.233], [9.533, 4.225, 5.471], [9.588, 6.117, 12.125], [5.85, 7.077, 9.624], [1.891, 2.216, 11.174], [4.432, 9.246, 9.39], [5.906, 7.376, 8.007], [1.235, 2.986, 19.465], [8.406, 2.989, 19.531], [8.232, 4.206, 17.82], [8.324, 7.272, 23.176], [4.84, 8.285, 19.458], [1.32, 8.526, 21.591], [3.187, 9.684, 19.735], [1.324, 0.551, 21.786], [3.073, 9.938, 22.075], [4.823, 8.526, 21.593], [6.461, 5.621, 18.413], [-0.424, 6.122, 23.599], [3.073, 3.315, 23.546], [8.323, 5.799, 21.79], [-0.427, 8.562, 23.548], [4.822, 3.275, 21.59], [6.569, 3.314, 23.546], [6.573, 8.564, 23.551], [3.074, 0.875, 23.6], [5.304, 10.35, 14.993], [2.929, 4.418, 19.949], [8.0, 3.331, 12.499], [3.074, 4.687, 22.075], [-0.427, 9.937, 22.078], [1.359, 4.255, 17.778], [6.514, 9.703, 19.918], [-0.426, 3.314, 23.544], [6.572, 0.875, 23.604], [1.324, 3.277, 21.59], [8.307, 9.638, 18.04], [10.068, 4.431, 19.815], [3.074, 6.124, 23.602], [3.096, 7.161, 19.794], [8.322, 8.526, 21.593], [4.825, 0.55, 21.786], [10.049, 0.273, 17.952], [4.862, 4.194, 18.223], [4.822, 5.801, 21.787], [1.371, 6.772, 18.005], [6.573, 9.937, 22.08], [9.905, 10.427, 15.976], [1.325, 7.271, 23.173], [4.795, 2.764, 19.55], [9.059, 8.487, 13.274], [6.689, 0.453, 18.188], [8.322, 0.55, 21.791], [-0.401, 1.827, 19.647], [4.824, 2.022, 23.174], [6.54, 5.662, 16.272], [8.323, 2.022, 23.175], [4.823, 7.272, 23.176], [6.572, 6.125, 23.6], [2.907, 1.89, 19.638], [2.84, 0.503, 18.035], [6.515, 7.142, 19.806], [-0.426, 0.874, 23.6], [1.324, 2.023, 23.173], [10.034, 9.631, 19.923], [1.248, 9.662, 18.062], [1.325, 8.266, 19.49], [6.572, 4.688, 22.075], [3.434, 2.052, 16.217], [-0.426, 4.687, 22.074], [4.758, 6.752, 17.997], [6.742, 4.397, 19.997], [10.042, 7.146, 19.644], [8.294, 8.284, 19.51], [1.326, 5.802, 21.783], [10.093, 5.773, 18.164], [3.069, 8.565, 23.545], [8.322, 3.276, 21.591], [3.087, 5.654, 18.365], [4.841, 5.764, 15.387], [8.864, 2.27, 13.56], [8.448, 1.668, 17.795], [4.72, 9.11, 15.996], [5.045, 2.456, 13.6], [5.175, 5.09, 13.788], [1.26, 1.766, 17.628], [4.999, 1.694, 15.205], [8.264, 0.734, 13.808], [2.268, 3.404, 16.316], [8.958, 9.61, 14.706], [8.982, 3.092, 15.049], [3.404, 4.046, 12.185], [6.399, 1.936, 16.377], [7.915, 2.92, 16.499], [8.2, 6.77, 18.001], [6.692, 1.88, 19.656], [8.104, 6.617, 15.855], [7.949, 8.279, 15.702], [4.631, 7.588, 15.246], [3.218, 9.658, 16.458], [4.777, 1.085, 18.299], [9.707, 6.091, 16.162], [3.33, 4.929, 16.228]]}, "run_times": ["melt and quench of 2 cells with the learned potential PET-MAD, 64 runs (168 atoms): 2,579 to 6,578 s each on 4 vCPUs (AMD EPYC, Intel Xeon).", "r²SCAN relaxation, 128 runs (168 atoms): 126 to 1,663 s each on 16 vCPUs (AMD EPYC, Intel Xeon).", "HSE06 single point, 4 runs (168 atoms): 616 to 1,709 s each on 16 vCPUs (AMD EPYC, Intel Xeon)."]}